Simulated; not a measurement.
{"formula": "Mn3O4", "space_group": "Pbcm", "property": "electric field gradients and quadrupole couplings", "method": {"name": "r²SCAN+U (U = 1.7 eV on Mn)", "program": "dft", "known_error": "In our tests on 74 crystals, none a known magnet or with a U, 83 quadrupole couplings lay typically 10% from the measured ones, but small ones can be far off, and in four salts with nearly degenerate d orbitals Fe's Mössbauer splittings were mostly 1.6 to 3 times too large."}, "notes": ["The gradients are for atoms at rest. Vzz is the tensor's principal value of largest size. A coupling is the size of eQVzz/h, for the isotope's tabulated quadrupole moment Q (Stone, IAEA, INDC(NDS)-0833, 2021). A site's number counts its element's sites in the structure's order.", "The gradients are those of the magnetic state, whose order, uneven filling of the orbitals or slight distortion can give a site a gradient or an asymmetry that the structure's symmetry forbids. Where it makes a site's atoms differ, the largest is given. An NQR line leaves out the hyperfine field of that order, which would split it.", "The remaining notes are on the crystal's structure and ground state.", "The measured crystal that matches it was made under high pressure, and may be only metastable at normal pressure.", "A real form can lie above another if it is made at high pressure or temperature. DFT can also misrank two forms, as r²SCAN puts rutile above anatase, and hcp Co above bcc.", "In our tests on oxides of divalent Mn or Ni, the gap in r²SCAN with a U was mostly too narrow, by up to 1.8 eV.", "r²SCAN+U can choose the wrong magnetic order, or give one to a crystal that really has none."], "caution": "Some of these results are doubtful; see the notes after them.", "values": {"sites": {"Mn1": {"Vzz_1e21_V_per_m2": 3.96, "asymmetry": 0.57, "Vzz_axis": "along c", "isotope": "55Mn", "quadrupole_coupling_size_MHz": 31.6, "highest_NQR_line_MHz": 8.97}, "Mn2": {"Vzz_1e21_V_per_m2": 2.23, "asymmetry": 0.94, "Vzz_axis": "at 81° to its shortest bond (to O)", "isotope": "55Mn", "quadrupole_coupling_size_MHz": 17.8, "highest_NQR_line_MHz": 4.75}, "O1": {"Vzz_1e21_V_per_m2": -6.79, "asymmetry": 0.13, "isotope": "17O", "quadrupole_coupling_size_MHz": 4.21, "highest_NQR_line_MHz": 1.26}, "O2": {"Vzz_1e21_V_per_m2": -4.66, "asymmetry": 0.82, "isotope": "17O", "quadrupole_coupling_size_MHz": 2.89, "highest_NQR_line_MHz": 0.786}, "O3": {"Vzz_1e21_V_per_m2": 2.24, "asymmetry": 0.84, "isotope": "17O", "quadrupole_coupling_size_MHz": 1.39, "highest_NQR_line_MHz": 0.377}}}, "structure": {"cell": {"a": 3.026, "b": 9.818, "c": 9.613}, "sites": [["Mn", "4d", 0.1918, 0.1437, 0.25], ["Mn", "8e", 0.2952, 0.6156, 0.5694], ["O", "4c", 0.125, 0.25, 0], ["O", "4d", 0.3049, 0.7989, 0.25], ["O", "8e", 0.2966, 0.5297, 0.1117]], "relaxed_in": "r²SCAN+U (U = 1.7 eV on Mn)", "starting_structure": "a measured one from the Crystallography Open Database"}, "ground_state": {"method": "r²SCAN+U", "program": "dft", "energy_above_hull_meV_per_atom": 42, "magnetic_order": "antiferromagnetic"}, "notes_on_the_results": {"notes": ["By Löwdin's projections, Mn1's d orbitals hold 5.22 electrons, and dxy + dx²−y² − (dxz + dyz)/2 − dz² is +0.02, with z along the axis of Vzz; Mn2's d orbitals hold 5.06 electrons, and dxy + dx²−y² − (dxz + dyz)/2 − dz² is −0.31, with z along the axis of Vzz. These counts move charge from anions to cations, so they compare only between sites with like neighbours, and to about 0.03 electron. A positive imbalance makes Vzz more positive, but uneven p orbitals, which aren't counted, often outweigh it.", "Where the asymmetry is near 1, Vzz's sign and axis say little.", "The remaining notes are on the crystal's structure and ground state.", "The crystal lies 42 meV per atom above another structure of this formula, a measured one (COD 9001963) in space group I4_1/amd.", "The electrons with a U may settle in several states, and this is the lowest that a search found in this cell."]}, "run_times": {"this_property": ["r²SCAN+U single point with electric field gradients (56 atoms, 72 k-points, spin-polarised): 85 s on 16 vCPUs (AMD EPYC).", "r²SCAN+U single point (56 atoms, 72 k-points, spin-polarised): 2.1 min on 16 vCPUs (AMD EPYC).", "Together these used 56 vCPU-minutes."]}}